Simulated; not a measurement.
{"formula": "C20H4F10O6", "space_group": "P2_1/c", "property": "point defect", "of": {"defect": "S on F's site", "site": ["F", "4e", 0.4558, 0.0914, 0.8471]}, "method": {"name": "HSE06 supercell at one k-point, with the atoms held where r²SCAN+rVV10 left them after a search in PBEsol, and corrected for its size", "program": "VASP 6.6.1, with our DFT code for the band gap and the permittivities, and pydefect 0.10.1 for the correction"}, "notes": ["Charges from +1 to −1 were calculated, in a supercell of 160 atoms whose images lie 11.6 Å apart. There, at one mean-value k-point, away from Γ, VASP relaxed eleven defect structures with PBEsol, and then, with r²SCAN+rVV10, the best at each charge that the defect held. A relaxation stops, often at its first step in the second functional, once it is predicted to gain under 4 meV more in the first or 8 meV in the second, and that gain is counted. One that runs out of steps may have up to 50 meV left. The size correction (after Kumagai and Oba) uses a static permittivity of 2.4 to 3.2 by axis. Of three sites it is on the one that is lowest at a charge of −1, by 0.01 and 0.14 eV in PBEsol. Its other charges were started only there, and on another site its levels may differ. Of the five sites that F has, only three were calculated.", "Only the nearest neighbours are listed, so longer bonds may be left out.", "The remaining notes are on the crystal's structure and ground state.", "In a crystal of molecules, the gap in r²SCAN+rVV10 was typically 35 to 45% narrower than by G₀W₀ in our tests."], "caution": "Some of these results are doubtful; see the notes after them.", "structure": {"cell": {"a": 5.846, "b": 9.977, "c": 16.893, "beta": 108.88}, "sites": [["C", "4e", 0.0089, 0.187, 0.381], ["C", "4e", 0.0348, 0.0758, 0.3355], ["C", "4e", 0.1468, 0.1993, 0.8831], ["C", "4e", 0.2023, 0.0779, 0.2932], ["C", "4e", 0.3144, 0.1983, 0.8411], ["C", "4e", 0.3433, 0.1906, 0.2957], ["C", "4e", 0.3313, 0.6954, 0.4229], ["C", "4e", 0.409, 0.6732, 0.9564], ["C", "4e", 0.4746, 0.1878, 0.1784], ["C", "4e", 0.4674, 0.5618, 0.984], ["H", "4e", 0.1483, 0.6741, 0.4228], ["H", "4e", 0.4552, 0.6175, 0.4574], ["O", "4e", 0.2757, 0.1854, 0.1282], ["O", "4e", 0.3141, 0.6881, 0.3353], ["O", "4e", 0.4704, 0.6908, 0.2369], ["F", "4e", 0.0997, 0.0327, 0.6674], ["F", "4e", 0.1219, 0.0927, 0.9272], ["F", "4e", 0.1469, 0.6847, 0.0768], ["F", "4e", 0.2314, 0.5305, 0.7515], ["F", "4e", 0.4558, 0.0914, 0.8471]], "relaxed_in": "r²SCAN+rVV10", "starting_structure": "a measured one from the Crystallography Open Database"}, "values": {"host_band_gap_eV": 4.66, "stable_charges": [0, -1], "transition_levels": [{"charges": "0/-1", "above_valence_band_eV": 2.65, "below_conduction_band_eV": 2.01}]}, "ground_state": {"method": "r²SCAN+rVV10", "program": "our DFT code", "energy_above_hull_meV_per_atom": 429, "magnetic_order": "none"}, "notes_on_the_results": {"notes": ["VASP then ran HSE06 on three of the defect's structures and on the perfect cell, with the atoms held. Those are the states that were stable in r²SCAN or might become so, and the hybrid hasn't tested any other charge. The valence-band top is the perfect cell's highest level, moved by r²SCAN's step from its k-point to the true top, and the gap of 4.7 eV is HSE06's by our DFT code.", "As the Fermi level rises through the gap, the defect's charge goes from 0 to −1. (0/−1) lies 2.65 eV above the valence-band top and 2.01 eV below the conduction-band bottom. No positive state was found to be stable in the gap (though the crossing (+1/0) lies only 0.28 eV inside the valence band).", "Counting from the valence-band top, the study from r²SCAN+rVV10's energies, in the same gap, has (+1/0) at 0.01 eV; (0/−1) at 2.58 eV.", "At a charge of −1, it has 1 C at 1.71 Å, where F had 1 C at 1.33 Å, and lies 0.6 Å off the site. At a charge of 0, with one unpaired electron and 46% of the atoms' spin on one S, it has 1 C at 1.68 Å, where F had 1 C at 1.33 Å, and lies 0.7 Å off the site.", "At a charge of +1, HSE06 leaves a force of 0.8 eV/Å, net of any in the perfect cell, on an atom of a localised state that misses being stable by 0.28 eV, so that state might gain up to some tenths of an eV by relaxing.", "HSE06 often makes so wide a gap too narrow, by a few tenths of an eV or, in the widest, by over 2 eV, so levels may lie further from one edge or both than is given, and one just inside the true gap may be missed.", "The remaining notes are on the crystal's structure and ground state.", "Its volume ends 5% smaller than in the measured structure from which it began. The calculation leaves out thermal and zero-point expansion."], "on_the_method": {"known_error": "Only two deep acceptors' levels were checked, which were 0.06 and 0.13 eV deeper than measured."}}, "run_times": {"this_property": ["Our DFT code, r²SCAN single point, 2 runs (80 atoms): 10 s (12 k-points) and 39 s (48 k-points) on 16 vCPUs (Intel Xeon).", "Our DFT code, r²SCAN single point with band energies, 3 runs (80 atoms): from 29 s (12 k-points, bands at 20 k-points) to 36 s (12 k-points, bands at 46 k-points) on 16 vCPUs (Intel Xeon), summing to 94 s.", "Our DFT code, HSE06 single point with band energies (80 atoms, 6 k-points, bands at 1 k-point): 3.0 min on 32 vCPUs (Intel Xeon).", "Our DFT code, r²SCAN DFPT Γ-point phonons, permittivity and Born charges with their ground state (80 atoms, 12 k-points, further k-points of its own for the field's response): 7.8 min on 16 vCPUs (Intel Xeon).", "pydefect, finite-size charge corrections, 12 runs: 2 to 4 s each on 4 vCPUs (AMD EPYC), summing to 29 s.", "Its runs, timed or not, include those on the perfect crystal, and the semilocal search for the defect's structures."]}}